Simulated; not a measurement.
{"formula": "RbTcF5", "space_group": "C2/c", "property": "electric field gradients and quadrupole couplings", "method": {"name": "r²SCAN", "program": "dft", "known_error": "In our tests on 74 crystals, none a known magnet or with a U, 83 quadrupole couplings lay typically 10% from the measured ones, but small ones can be far off, and in four salts with nearly degenerate d orbitals Fe's Mössbauer splittings were mostly 1.6 to 3 times too large."}, "notes": ["The gradients are for atoms at rest. Vzz is the tensor's principal value of largest size. A coupling is the size of eQVzz/h, for the isotope's tabulated quadrupole moment Q (Stone, IAEA, INDC(NDS)-0833, 2021). A site's number counts its element's sites in the structure's order.", "The gradients are those of the magnetic state, whose order, uneven filling of the orbitals or slight distortion can give a site a gradient or an asymmetry that the structure's symmetry forbids. Where it makes a site's atoms differ, the largest is given. An NQR line leaves out the hyperfine field of that order, which would split it.", "The remaining notes are on the crystal's structure and ground state.", "r²SCAN can choose the wrong magnetic order, or give one to a crystal that really has none."], "caution": "The crystal's structure or ground state is in some doubt; see the notes after the results.", "structure": {"cell": {"a": 7.915, "b": 7.884, "c": 7.686, "beta": 92.69}, "sites": [["Rb", "4e", 0, 0.4664, 0.25], ["Tc", "4a", 0, 0, 0], ["F", "4e", 0, 0.0726, 0.25], ["F", "8f", -0.0548, 0.2298, 0.94], ["F", "8f", 0.2366, -0.0509, 0.4953]], "relaxed_in": "r²SCAN", "starting_structure": "a calculated one from the Alexandria database"}, "values": {"sites": {"Rb": {"Vzz_1e21_V_per_m2": -0.77, "asymmetry": 0.45, "Vzz_axis": "along c", "isotope": "87Rb", "quadrupole_coupling_size_MHz": 2.49, "highest_NQR_line_MHz": 1.29}, "Tc": {"Vzz_1e21_V_per_m2": 18.6, "asymmetry": 0.04, "isotope": "99Tc", "quadrupole_coupling_size_MHz": 58.1, "highest_NQR_line_MHz": 9.69}, "F1": {"Vzz_1e21_V_per_m2": 14.9, "asymmetry": 0.25}, "F2": {"Vzz_1e21_V_per_m2": 10.7, "asymmetry": 0.3}, "F3": {"Vzz_1e21_V_per_m2": 10.8, "asymmetry": 0.3}}}, "ground_state": {"method": "r²SCAN", "program": "dft", "energy_above_hull_meV_per_atom": 33, "magnetic_order": "antiferromagnetic"}, "notes_on_the_results": {"notes": ["The remaining notes are on the crystal's structure and ground state.", "The crystal's relaxation moved far from the starting structure.", "The crystal lies 33 meV per atom above another structure of this formula, one built by analogy in space group P2_12_12_1.", "Without a U, the gap in r²SCAN of a compound with moments on an open d shell can be several times too narrow."]}, "run_times": {"this_property": ["r²SCAN single point with electric field gradients (14 atoms, 192 k-points, spin-polarised): 45 s on 16 vCPUs (Intel Xeon)."]}}